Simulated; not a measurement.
{"formula": "La3GeSb", "space_group": "Cmcm", "property": "orbital make-up of the electronic states", "method": {"name": "r²SCAN+rVV10, with Löwdin's projections of the states", "program": "our DFT code", "known_error": "In our tests on 61 crystals, our DFT code and VASP agreed within 0.05 eV on a centre and 1 point on a share nine times in ten, but another choice of orbitals often changes a share by 10 to 60% of itself, and typically moves a centre by 0.1 eV, or by 0.3 for an early metal's d and 0.7 for a metal's p."}, "notes": ["Our DFT code projects the states on free atoms' orbitals, made orthogonal by Löwdin's method, and our own script averages over energy, so counts and shares are approximate.", "A shell's centre is the mean energy of the middle 80% of its filled states, over all its element's atoms, and its marks are the means around their 10% and 90% points. Its count includes its share of the bonds, so a formally empty shell has one too.", "Energies are from the Fermi level, and states are counted down to −12 eV, or −17 for La 5d, Ge 4s, Ge 4p, Sb 5s and Sb 5p. A shell may have gaps between its marks, so its centre is a mean and needn't be a level. Weight in a distant band can pull a mark far out, and the centre too.", "Densities of states are of both spins, and are converged to about 5%, except beside narrow peaks and in dips. Those at the Fermi level are averaged over about 0.1 eV, so beside a steep edge they take in its tail.", "The rest of the states lies in shells that aren't named, such as most elements' outer s, or in no orbital, as between the atoms. Most metals' empty p shells aren't projected on, so their neighbours' counts and shares take in part of that weight.", "The d shell of La is wide enough to take in part of the neighbours' states, so its weight in the filled states and at the Fermi level can be too high.", "The f shell of La is empty in the free atom, so its count is mixed in from other states, and its weight in the filled states and at the Fermi level depends much on the projection.", "These states are calculated without spin–orbit coupling, which would split Sb 5p.", "The remaining notes are on the crystal's structure and ground state.", "r²SCAN+rVV10 can give a metal moments that are too large, or that the real one lacks, and can choose the wrong order."], "caution": "The crystal's structure or ground state is in some doubt; see the notes after the results.", "structure": {"cell": {"a": 4.542, "b": 12.329, "c": 11.524}, "sites": [["La", "4c", 0, 0.0566, 0.25], ["La", "8f", 0, 0.3494, 0.057], ["Ge", "4a", 0, 0, 0], ["Sb", "4c", 0, 0.7554, 0.25]], "relaxed_in": "r²SCAN+rVV10", "starting_structure": "a calculated one from the Alexandria database"}, "values": {"filled_shells": {"La 5d": {"electrons_per_atom": 2.1, "centre_eV": -1.79, "lower_mark_eV": null, "upper_mark_eV": -0.3}, "La 4f": {"electrons_per_atom": 0.1, "centre_eV": -1.44, "lower_mark_eV": -4.0, "upper_mark_eV": -0.3}, "Ge 4s": {"electrons_per_atom": 1.3, "centre_eV": -7.83, "lower_mark_eV": -8.1, "upper_mark_eV": -7.2}, "Ge 4p": {"electrons_per_atom": 2.9, "centre_eV": -1.65, "lower_mark_eV": -2.9, "upper_mark_eV": -1.0}, "Sb 5s": {"electrons_per_atom": 1.5, "centre_eV": -9.22, "lower_mark_eV": -9.4, "upper_mark_eV": -8.9}, "Sb 5p": {"electrons_per_atom": 3.7, "centre_eV": -2.48, "lower_mark_eV": -3.3, "upper_mark_eV": -1.4}}, "states_at_the_fermi_level_per_eV_per_atom": 0.7, "mean_states_per_eV_per_atom_in_ranges_from_the_fermi_level": {"−1.5 to 0 eV": 0.65, "−0.3 to 0 eV": 0.5, "0 to 0.3 eV": 0.89, "0 to 1.5 eV": 1.11}, "shares_at_the_fermi_level_percent": {"La 5d": 79, "La 4f": 6, "Ge 4p": 5, "Sb 5p": 2, "the rest": 8}, "states_at_the_fermi_level_per_eV_per_atom_of_its_element": {"La 5d": 0.93, "La 4f": 0.07, "Ge 4s": 0.011, "Ge 4p": 0.16, "Sb 5s": 0.004, "Sb 5p": 0.074}}, "ground_state": {"method": "r²SCAN+rVV10", "program": "our DFT code", "energy_above_hull_meV_per_atom": 80, "magnetic_order": "ferromagnetic", "kind_of_order_is_decided_in_this_method": false}, "notes_on_the_results": {"notes": ["Part of La 5d lies far down, among the s bands, which pull its lower mark down to −5.8 eV, so that isn't given as a value.", "Within 1.5 eV of the Fermi level the density of states, per eV and atom and averaged over about 0.1 eV, is highest (2.10) at the upper end of that range. Within 1.5 eV of the Fermi level it is lowest (0.35) at −0.35 eV.", "The remaining notes are on the crystal's structure and ground state.", "The magnetic order is undecided, since a rougher run with opposed spins, which are slight within the atomic spheres, ended near or below parallel spins and wasn't followed up."]}, "run_times": {"this_property": ["Our DFT code, r²SCAN+rVV10 single point with density of states, 2 runs (10 atoms, 1,536-point k-mesh for the density of states, spin-polarised): 81 s (192 k-points) and 3.0 min (845 k-points) on 16 vCPUs (AMD EPYC)."]}}